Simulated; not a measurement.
{"formula": "Na3Bi", "space_group": "P6_3/mmc", "property": "Seebeck coefficient against doping and temperature", "of": {"carriers": "holes"}, "method": {"name": "Boltzmann equation at a constant relaxation time, on HSE06's bands with spin–orbit coupling", "program": "The DFT code and BoltzTraP2 26.3.1", "known_error": "In our tests on five undoped semimetals at 300 K, it had the wrong sign in two, and missed the measured coefficients by 8 to 79 μV/K, while it gave another, Fe₂VAl, a false gap of about 1 eV. In later tests with the DFT code on ScAs and WSi₂, whose bands overlap by over 1 eV, it had the right signs, and missed their small coefficients by up to 7 μV/K. In our tests on 16 doped crystals with gaps under 1 eV in r²SCAN, it missed 66 measured coefficients by 20 μV/K in the median, and nine in ten by under 70. Our tests had bands that were fitted to HSE06's levels at fewer k-points. Our checks add no k-points between the lines that a note describes, so a value can occasionally be off by several times what they show, above all where many bands cross near an edge, as in a supercell."}, "notes": ["The undoped values hang on the gap, and the coefficient above all on the assumption that electrons and holes have the same relaxation time.", "Each mass is that of one parabolic band with as many holes and the same conductivity or Seebeck coefficient. Those are of the holes alone, and count the undoped crystal's own among them.", "The values without an axis are for grains of all orientations side by side.", "While one sign of carrier conducts, the coefficient depends on how the relaxation time changes with energy, and not on its length. The second set of values has scattering in proportion to the density of states, which in doped crystals missed measurements by more, nearly always falling short, and sometimes had the wrong sign.", "Doping only moves the Fermi level in the static crystal's bands, which is crude at 10²¹ per cm³. Phonon drag and polarons are left out, and whether the crystal can be so doped or so heated isn't calculated.", "The remaining notes are on the crystal's structure and ground state.", "Without spin–orbit coupling, the gap in r²SCAN+rVV10 of a compound of Pb, Bi or Po can be far wider than the real one, as it is in PbTe and Bi₂Te₃.", "With spin–orbit coupling a gap in r²SCAN+rVV10 is usually too narrow, so it needn't be nearer the real one than the gap without."], "caution": "Some of these results are doubtful; see the notes after them.", "structure": {"cell": {"a": 5.397, "c": 9.601}, "sites": [["Na", "2b", 0, 0, 0.25], ["Na", "4f", "1/3", "2/3", 0.5832], ["Bi", "2c", "1/3", "2/3", 0.25]], "relaxed_in": "r²SCAN+rVV10", "starting_structure": "a measured one from the Crystallography Open Database"}, "values": {"net_doping_per_cm3": [1e+18, 1e+19, 1e+20, 1e+21], "seebeck_coefficient_microvolt_per_K": {"300 K": [7, 139, 79, 38], "600 K": [-39, 42, 152, 72], "900 K": [-48, -15, 162, 101]}, "seebeck_coefficient_with_scattering_by_density_of_states_microvolt_per_K": {"300 K": [-108, null, -19, 19], "600 K": [-91, -109, -76, 28], "900 K": [-76, -87, -121, 12]}, "seebeck_coefficient_by_axis_microvolt_per_K": {"a": {"300 K": [13, 140, 84, 34], "600 K": [-22, 59, 154, 67], "900 K": [-30, 6, 168, 96]}, "c": {"300 K": [-20, 135, 54, 52], "600 K": [-92, -23, 142, 94], "900 K": [-101, -79, 136, 126]}}, "conductivity_over_relaxation_time_1e18_per_ohm_m_s": {"300 K": [0.63, 1.1, 5.3, 28], "600 K": [1.7, 1.6, 4.5, 27], "900 K": [3.2, 3.0, 4.4, 26]}, "conductivity_over_relaxation_time_by_axis_1e18_per_ohm_m_s": {"a": {"300 K": [0.77, 1.4, 6.7, 35], "600 K": [2.0, 1.9, 5.8, 33], "900 K": [3.5, 3.4, 5.5, 32]}, "c": {"300 K": [0.34, 0.58, 2.5, 15], "600 K": [1.2, 1.0, 2.1, 15], "900 K": [2.6, 2.2, 2.3, 15]}}, "undoped_seebeck_coefficient_microvolt_per_K": {"300 K": -32, "600 K": -47, "900 K": -52}, "undoped_seebeck_coefficient_with_scattering_by_density_of_states_microvolt_per_K": {"300 K": -105, "600 K": -88, "900 K": -75}, "undoped_seebeck_coefficient_by_axis_microvolt_per_K": {"a": {"300 K": -25, "600 K": -31, "900 K": -33}, "c": {"300 K": -64, "600 K": -98, "900 K": -103}}, "undoped_conductivity_over_relaxation_time_1e18_per_ohm_m_s": {"300 K": 0.65, "600 K": 1.8, "900 K": 3.3}, "undoped_conductivity_over_relaxation_time_by_axis_1e18_per_ohm_m_s": {"a": {"300 K": 0.8, "600 K": 2.0, "900 K": 3.6}, "c": {"300 K": 0.37, "600 K": 1.3, "900 K": 2.6}}, "undoped_carriers_of_each_sign_per_cm3": {"300 K": 1.6e+18, "600 K": 6e+18, "900 K": 1.4e+19}, "fermi_level_below_the_valence_band_top_eV": {"300 K": [-0.01, 0.04, 0.14, 0.35], "600 K": [-0.06, -0.02, 0.1, 0.34], "900 K": [-0.12, -0.09, 0.05, 0.32]}, "conductivity_mass_in_electron_masses": {"300 K": [0.24, 0.28, 0.53, 1.0], "600 K": [0.46, 0.48, 0.64, 1.0], "900 K": [0.66, 0.67, 0.76, 1.1]}, "seebeck_mass_in_electron_masses": {"300 K": [0.32, 0.37, 0.59, 1.3], "600 K": [0.56, 0.57, 0.76, 1.2], "900 K": [0.79, 0.8, 0.9, 1.2]}, "highest_power_factor_over_relaxation_time_1e10_W_per_m_K2_s": {"300 K": 5.2, "600 K": 16, "900 K": 28}, "doping_at_that_power_factor_per_cm3": {"300 K": 5e+20, "600 K": 6e+20, "900 K": 7e+20}, "seebeck_coefficient_at_that_power_factor_microvolt_per_K": {"300 K": 58, "600 K": 96, "900 K": 118}, "with_a_coefficient_of_at_least_100_microvolt_per_K": {"highest_power_factor_over_relaxation_time_1e10_W_per_m_K2_s": {"300 K": 3.3, "600 K": 16}, "doping_at_that_power_factor_per_cm3": {"300 K": 5e+19, "600 K": 5e+20}, "seebeck_coefficient_at_that_power_factor_microvolt_per_K": {"300 K": 100, "600 K": 101}}, "gap_of_these_bands_eV": 0.0}, "ground_state": {"method": "r²SCAN+rVV10", "program": "dft", "energy_above_hull_meV_per_atom": 0, "magnetic_order": "none"}, "notes_on_the_results": {"notes": ["HSE06's levels were calculated at every k-point. A rough fit to them, from r²SCAN's bands, served only to choose the first of those k-points.", "The bands have next to no gap or overlap, against next to no gap or overlap in r²SCAN with spin–orbit coupling. A narrow gap or an overlap can change much with the method, and these results with it. HSE06 was made self-consistent on a thin k-mesh, which can widen a narrow gap by about 0.05 eV.", "Within 0.3 eV of their top, the valence bands have maxima at a point near k = (0, 0, 0.1) (2 valleys). Here k is in the reciprocal axes of the conventional cell. Valleys with a barrier of under 15 meV between them count as one. Where two bands cross, the interpolation can make the crossing look like a valley.", "The sums count the calculated bands' states within 1.2 eV of the band edges, with BoltzTraP2's limit on the Fermi function's argument (fd._FD_XMAX) set to 60. For the second set, our script finds the mean squared velocity at each energy in bins of 0.005 meV, on up to eight randomly shifted k-meshes.", "BoltzTraP2 interpolated the bands from 157 k-points that symmetry leaves distinct, and misses further points near the edges by about 1 meV. The crystal's lattice planes lie up to 9.6 Å apart, so each k-point near a band edge was put on a line of 16 across the zone, at right angles to those planes. As a check, the sums were repeated with lines of half as many, and with a Fourier series that is smoother from one line to the next, and on a coarser mesh of the interpolated bands, each time with other random shifts. That changes the given tables of Seebeck coefficients and conductivities by 5% or less, with a coefficient's size taken as at least 86 μV/K and at most 500. Any that it changes by over 5%, or doesn't give, is null, as is an axis's coefficient wherever its conductivity is. So is any mass or power factor that rests on one, or itself changes by over 10%, or whose best doping isn't settled.", "The undoped crystal's own electrons and holes change the coefficient by 10 μV/K or more up to 10¹⁹ per cm³ at 300 K, up to 10²⁰ at 600 K and up to 10²⁰ at 900 K, and the second set's often at heavier doping and lower temperature too. Those values, of which some even have their sign reversed, hang on the gap, and on giving electrons and holes the same relaxation time.", "The highest power factor is sought among the dopings of 10¹⁷ to 10²¹ per cm³ that give the coefficient the carriers' own sign, and leave the Fermi level within 0.5 eV of the gap. At 300 and 600 K its coefficient is under 100 μV/K in size, so the carriers' own conduction of heat would leave a poor thermoelectric."]}, "run_times": {"this_property": ["r²SCAN single point, 2 runs (8 atoms): 7 s (196 k-points) and 10 s (75 k-points) on 4 vCPUs (AMD EPYC).", "r²SCAN single point with band energies, 2 runs (8 atoms, 144 k-points): 6 s (bands at 3 k-points) and 11 s (bands at 64 k-points) on 4 vCPUs (AMD EPYC).", "r²SCAN+SOC single point with band energies, 3 runs (8 atoms, 81 k-points): from 7 s (bands at 13 k-points) to 16 s (bands at 38 k-points) on 16 vCPUs (AMD EPYC), summing to 32 s.", "r²SCAN+SOC single point with band energies, 4 runs (8 atoms, 81 k-points): from 12 s (bands at 7 k-points) to 14 s (bands at 6 k-points) on 4 vCPUs (AMD EPYC), summing to 51 s.", "Gaussian-process model of a hybrid's correction to the bands, 4 runs: 1 s each on 4 vCPUs, summing to 4 s.", "HSE06+SOC single point with band energies, 3 runs (8 atoms, 18 k-points, light settings): from 74 s (bands at 15 k-points) to 2.2 min (bands at 24 k-points) on 16 vCPUs (AMD EPYC), summing to 5.2 min.", "HSE06+SOC single point with band energies, 2 runs (8 atoms, 18 k-points, light settings): 5.2 min (bands at 91 k-points) and 6.8 min (bands at 90 k-points) on 16 vCPUs (Intel Xeon).", "BoltzTraP2, band interpolation and Boltzmann transport, 4 runs (8 atoms, 5 bands): from 15 s to 26 s (both of those: 157 irreducible k-points) on 4 vCPUs (AMD EPYC), summing to 84 s.", "BoltzTraP2, band interpolation and search for valleys (8 atoms, 5 bands, 67 irreducible k-points): 9 s on 4 vCPUs (AMD EPYC).", "Together these used 4.9 vCPU-hours."]}}